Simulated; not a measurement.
{"formula": "TiO2", "space_group": "I4_1/amd", "property": "relaxed structure and ground state", "method": {"name": "PBE0", "program": "dft", "in_general": "The crystal is relaxed with density functional theory in a plane-wave PAW code, using PBE0, a hybrid functional with a quarter of exact exchange, with spin. DFT starts from a learned potential's guess (PET-MAD or PET-OMat) where that lies near the starting structure, and from the starting structure too where the guess goes far. A few collinear magnetic orders are tried wherever a moment survives, and the relaxation keeps the starting symmetry unless such an order lowers it. All this is at 0 K, for perfectly ordered crystals, without zero-point energy, spin–orbit coupling, a Hubbard U or long-range dispersion forces. Here r²SCAN relaxes each crystal first and searches its magnetic orders. PBE0 then relaxes it again on a coarser k-mesh, and its energy is corrected to the usual mesh by the change that r²SCAN shows between the two. In HSE06, where we tested it, that leaves an error of about 2 meV per atom in an insulator, and up to 20 in a metal. Where both functionals give a crystal no moments and a gap of over 0.15 eV, and r²SCAN shows that the coarser mesh displaces its structure, that is corrected in the same way."}, "structure": {"origin_choice": 2, "cell": {"a": 3.76, "c": 9.582}, "sites": [["Ti", "4a", 0, 0.75, 0.125], ["O", "8e", 0, 0.25, 0.0813]], "relaxed_in": "PBE0", "starting_structure": "a measured one from the Crystallography Open Database", "before_relaxation": {"space_group": "I4_1/amd", "origin_choice": 2, "cell": {"a": 3.785, "c": 9.52}, "sites": [["Ti", "4a", 0, 0.75, 0.125], ["O", "8e", 0, 0.25, 0.0852]]}}, "values": {"volume_Å3_per_atom": 11.29, "density_g_per_cm3": 3.92, "band_gap_eV": 4.45, "least_direct_gap_eV": 4.77, "magnetic_order": "none"}, "measured": ["Measured at 298 K: a = 3.785 Å and c = 9.520 Å (Rezaee et al., CrystEngComm, 2011; COD 7206075). The relaxed volume is 0.7% smaller. In the measured cell, the relaxed fractional coordinates put every atom within 0.04 Å of its measured place."], "notes_on_the_results": {"notes": ["Relaxed TiO₂: space group I4_1/amd, 6 atoms in the primitive cell, 11.29 Å³ per atom, 3.92 g/cm³", "Neighbours: Ti has 6 O (4 at 1.93 and 2 at 1.98 Å). O has 3 Ti (2 at 1.93 and 1 at 1.98 Å). The shortest Ti–Ti distance is 3.05 Å.", "Formation energy: −3.229 eV per atom, from ω-Ti (space group P6/mmm; PBE0 puts this form 12 meV per atom lower than hcp Ti) and O₂ molecules.", "Magnetism: no moments.", "r²SCAN had relaxed the crystal to 11.40 Å³ per atom.", "Band gap (PBE0): 4.45 eV, indirect, from a point near k = (0.43, 0.43, 0) to Γ. The least direct gap is 4.77 eV, at a point near k = (0, 0, 0.56). On this structure r²SCAN's gap is 2.59 eV, and its least direct gap is 2.90 eV. Here k is in the reciprocal axes of the conventional cell."]}, "run_times": {"this_calculation": ["r²SCAN single point, 4 runs (6 atoms): from 3 s to 6 s (both of those: 576 k-points) on 4 vCPUs, summing to 16 s.", "r²SCAN relaxation (6 atoms, 147 k-points, 7 steps): 5 s on 4 vCPUs (Intel Xeon).", "PBE0 relaxation (6 atoms, 75 k-points, 5 steps): 32 s on 16 vCPUs (Intel Xeon).", "r²SCAN single point with band energies, 2 runs (6 atoms, 147 k-points): 3 s (bands at 16 k-points) and 4 s (bands at 100 k-points) on 4 vCPUs (AMD EPYC).", "PBE0 single point with band energies (6 atoms, 147 k-points, bands at 2 k-points): 13 s on 16 vCPUs (Intel Xeon).", "Together these used 14 vCPU-minutes."]}}